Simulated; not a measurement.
{"formula": "BaPdIn2Si", "space_group": "I4mm", "property": "electric field gradients and quadrupole couplings", "method": {"name": "r²SCAN", "program": "our DFT code", "known_error": "In our tests on 74 crystals, 83 quadrupole couplings of various elements lay typically 10% from the measured ones, and within 25% four times in five, though small ones can be far off."}, "notes": ["The gradients are for atoms at rest. Vzz is the tensor's principal value of largest size. A coupling is the size of eQVzz/h, for the isotope's tabulated quadrupole moment Q (Stone, IAEA, INDC(NDS)-0833, 2021).", "Spin–orbit coupling is left out, which can move the gradients at and beside In. In our tests it moved some heavy elements' by next to nothing, and Bi's in Bi₂Se₃ by over half.", "The gradient at Pd is what is left of large parts that cancel. In our repeats of gradients over 0.3 × 10²¹ V/m² that passed our other checks, our DFT code's and VASP's sizes differed by over a quarter at 3 of 36 sites of Pd and 12 of 55 of Pt."], "caution": "Some of these results are doubtful; see the notes after them.", "values": {"sites": {"Ba": {"Vzz_1e21_V_per_m2": 8.26, "asymmetry": 0.0, "isotope": "137Ba", "quadrupole_coupling_size_MHz": 47.1, "highest_NQR_line_MHz": 23.6}, "Pd": {"Vzz_1e21_V_per_m2": -4.3, "asymmetry": 0.0, "isotope": "105Pd", "quadrupole_coupling_size_MHz": 68.6, "highest_NQR_line_MHz": 20.6}, "In": {"Vzz_1e21_V_per_m2": 8.95, "asymmetry": 0.54, "Vzz_axis": "at right angles to c", "isotope": "115In", "quadrupole_coupling_size_MHz": 167, "highest_NQR_line_MHz": 27.2}, "Si": {"Vzz_1e21_V_per_m2": -1.16, "asymmetry": 0.0}}}, "structure": {"cell": {"a": 4.62, "c": 11.453}, "sites": [["Ba", "2a", 0, 0, 0], ["Pd", "2a", 0, 0, 0.3788], ["In", "4b", 0, 0.5, 0.2473], ["Si", "2a", 0, 0, 0.5905]], "relaxed_in": "r²SCAN", "starting_structure": "a calculated one from the Open Quantum Materials Database"}, "ground_state": {"method": "r²SCAN", "program": "our DFT code", "energy_above_hull_meV_per_atom": 56, "magnetic_order": "none"}, "notes_on_the_results": {"notes": ["By Löwdin's projections, In's p orbital along the axis of Vzz holds 0.57 electrons, and the two across it 0.69 each on average. These counts move charge from anions to cations, so they compare only between sites with like neighbours, and to about 0.03 electron. In our tests an imbalance of under 0.2 electron followed the gradient poorly.", "At Ba, Pd and Si, a coarser mesh of k-points may change the gradient by up to a quarter, or by 0.04 × 10²¹ V/m² where it is small."]}, "run_times": {"this_property": ["Our DFT code, r²SCAN single point with electric field gradients (5 atoms, 3,888 k-points): 17 s on 16 vCPUs (AMD EPYC).", "Our DFT code, r²SCAN single point with electric field gradients (5 atoms, 1,600 k-points): 19 s on 4 vCPUs (AMD EPYC).", "Our DFT code, r²SCAN single point (5 atoms, 864 k-points): 27 s on 4 vCPUs (Intel Xeon).", "Together these used 7.6 vCPU-minutes."]}}